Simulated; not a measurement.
{"formula": "HoCrO4", "space_group": "I4_122", "property": "phonon spectrum", "method": {"name": "harmonic phonons by finite displacements in r²SCAN+U", "program": "Our DFT code for the forces and phonopy 4.13 for the dynamical matrices, with our own scripts for the force constants, their interpolation and the sums", "known_error": "In our tests of r²SCAN on magnetic insulators, mostly with a U, the highest optical frequency at Γ, without any longitudinal shift, was typically 1% from the measured one and at worst 35% (17 crystals), and the entropy, which lacks the spins' part, up to 22% too low (4). Those tests had phonopy's usual interpolation, and not this one, which hasn't been tested against measurement. It's least sure for the softest sound waves, which it can make too stiff or too soft, and so for the displacements, above all in layers, chains or molecules."}, "notes": ["The force constants are from frozen waves at 4 distinct wavevectors, on a superlattice that is at least 11 Å across.", "The LO–TO splitting is from Born charges and ε∞ found by perturbation theory in our DFT code with PBEsol+U, on the crystal as relaxed in PBEsol+U, with a U of 2.8 eV on Cr, so the longitudinal modes and the highest frequency are less sure than the rest.", "The sums over the modes are given whether or not the crystal survives to each temperature, and leave out anharmonicity, thermal expansion and the spins' part.", "The sums also lack the part of the 4f electrons that are held in the core.", "An instability between the calculated wavevectors could be missed, as could a weak one to a uniform strain.", "The Debye temperature is that of a Debye spectrum with the same mean frequency, and can lie far from the usual one, which rests on the sound waves.", "Wavevectors q are in the reciprocal axes of the conventional cell.", "Our tests of these vibrations against measurement had no crystal with a partly filled 4f shell in the core.", "The remaining notes are on the crystal's structure and ground state.", "Ho is calculated as trivalent, with its 4f electrons held in the core, so their moment and levels are left out. Its PAW file is pslibrary's, regenerated with an added f projector that was set by agreement with VASP.", "r²SCAN+U can choose the wrong magnetic order, or give one to a crystal that really has none.", "With a U, an order of the d orbitals can distort a crystal far more than it really does."], "caution": "Some of these results are doubtful; see the notes after them.", "structure": {"cell": {"a": 7.074, "c": 6.211}, "sites": [["Ho", "4a", 0, 0, 0], ["Cr", "4b", 0, 0, 0.5], ["O", "16g", 0.0049, 0.6835, 0.925]], "relaxed_in": "r²SCAN+U (U = 1 eV on Cr)", "starting_structure": "a measured one from the Crystallography Open Database"}, "values": {"has_imaginary_modes": false, "highest_frequency_cm-1": 946, "optical_frequencies_at_gamma_cm-1": [90, 112, 112, 123, 157, 157, 181, 181, 183, 194, 242, 251, 251, 264, 272, 272, 304, 304, 323, 382, 388, 388, 400, 432, 447, 767, 767, 798, 799, 818, 863, 863, 902], "frequencies_at_zone_boundary_cm-1": {"q = (0, 0, 1)": [50, 53, 99, 99, 112, 129, 165, 166, 184, 184, 189, 190, 234, 234, 263, 265, 270, 271, 271, 280, 282, 304, 367, 379, 405, 405, 422, 422, 733, 813, 817, 817, 830, 889, 889, 891], "q = (1/2, 0, 1/2)": [70, 95, 106, 115, 125, 136, 137, 161, 167, 167, 192, 197, 231, 248, 253, 256, 270, 279, 293, 298, 322, 324, 347, 360, 386, 407, 422, 460, 757, 777, 803, 807, 840, 843, 884, 946], "q = (1/2, 1/2, 0)": [80, 81, 109, 110, 129, 138, 153, 158, 170, 171, 183, 187, 215, 218, 242, 260, 268, 271, 287, 299, 326, 340, 343, 343, 417, 425, 425, 431, 766, 806, 812, 814, 821, 866, 874, 924]}, "dispersion_cm-1": {"(ζ, 0, 0)": {"ζ = 0": [0, 0, 0, 90, 112, 113, 123, 157, 158, 181, 183, 194, 213, 242, 251, 251, 264, 272, 287, 304, 304, 323, 382, 388, 390, 400, 432, 447, 767, 798, 799, 818, 825, 863, 893, 902], "ζ = 1/2*": [40, 66, 103, 115, 123, 126, 137, 158, 173, 175, 183, 198, 208, 239, 247, 254, 260, 273, 280, 298, 307, 338, 339, 381, 403, 414, 430, 434, 759, 800, 813, 817, 830, 861, 878, 917], "ζ = 1": [50, 53, 99, 99, 112, 129, 165, 166, 184, 184, 189, 190, 234, 234, 263, 265, 270, 271, 271, 280, 282, 304, 367, 379, 405, 405, 422, 422, 733, 813, 817, 817, 830, 889, 889, 891]}, "(ζ, ζ, 0)": {"ζ = 0": [0, 0, 0, 90, 112, 113, 123, 157, 158, 181, 183, 194, 213, 242, 251, 251, 264, 272, 287, 304, 304, 323, 382, 388, 390, 400, 432, 447, 767, 798, 799, 818, 825, 863, 893, 902], "ζ = 1/4*": [48, 58, 84, 109, 114, 121, 127, 161, 166, 179, 179, 200, 205, 240, 245, 252, 259, 284, 285, 305, 307, 321, 365, 373, 397, 416, 430, 443, 767, 798, 803, 816, 839, 864, 868, 920], "ζ = 1/2": [80, 81, 109, 110, 129, 138, 153, 158, 170, 171, 183, 187, 215, 218, 242, 260, 268, 271, 287, 299, 326, 340, 343, 343, 417, 425, 425, 431, 766, 806, 812, 814, 821, 866, 874, 924]}, "(0, 0, ζ)": {"ζ = 0": [0, 0, 0, 90, 112, 112, 123, 157, 157, 181, 181, 184, 242, 251, 251, 264, 272, 272, 294, 304, 304, 323, 382, 388, 388, 418, 432, 447, 767, 767, 799, 818, 863, 863, 898, 902], "ζ = 1/2*": [70, 71, 91, 95, 115, 141, 142, 147, 159, 191, 194, 203, 219, 253, 255, 258, 263, 292, 302, 303, 315, 323, 341, 356, 369, 413, 420, 467, 756, 786, 787, 833, 833, 853, 871, 946], "ζ = 1": [50, 53, 99, 99, 112, 129, 165, 166, 184, 184, 189, 190, 234, 234, 263, 265, 270, 271, 271, 280, 282, 304, 367, 379, 405, 405, 422, 422, 733, 813, 817, 817, 830, 889, 889, 891]}}, "density_of_states": {"bin_width_cm-1": 50, "percent_of_modes": [1, 6, 13, 13, 7, 15, 7, 6, 8, 1, 0, 0, 0, 0, 0, 7, 8, 5, 3]}, "mean_frequency_cm-1": 373, "mean_frequency_by_element_cm-1": {"Ho": 132, "Cr": 405, "O": 426}, "debye_temperature_of_the_mean_frequency_K": 716, "widest_gap_cm-1": 266, "branch_groups": [{"branches": 28, "range_cm-1": [0, 467], "kinetic_energy_percent": {"O": 63, "Ho": 21, "Cr": 16}}, {"branches": 8, "range_cm-1": [733, 946], "kinetic_energy_percent": {"O": 80, "Cr": 20}}], "zero_point_energy_meV_per_atom": 69.4, "vibrational_free_energy_meV_per_atom": {"50 K": 69, "100 K": 68, "200 K": 58, "298 K": 40, "600 K": -49, "1000 K": -221}, "vibrational_entropy_J_per_K_mol_atoms": {"50 K": 1.3, "100 K": 5.3, "200 K": 13.7, "298 K": 20.5, "600 K": 35.2, "1000 K": 47.2}, "isochoric_heat_capacity_J_per_K_mol_atoms": {"50 K": 3.1, "100 K": 8.7, "200 K": 15.4, "298 K": 18.7, "600 K": 22.8, "1000 K": 24.1}, "isochoric_specific_heat_at_298_K_J_per_g_K": 0.4, "mean_on_site_force_constant_N_per_m": {"Ho": 207, "Cr": 735, "O": 235}, "rms_displacement_along_one_axis_at_298_K_Å": {"Ho": 0.067, "Cr": 0.065, "O": 0.094}, "rms_displacement_along_one_axis_at_0_K_Å": {"Ho": 0.03, "Cr": 0.036, "O": 0.06}, "rms_displacement_by_axis_at_298_K_Å": {"Ho": {"c": 0.061, "perpendicular to c": 0.07}, "Cr": {"c": 0.056, "perpendicular to c": 0.069}, "O": {"c": 0.082, "perpendicular to c": 0.099}}}, "ground_state": {"method": "r²SCAN+U", "program": "our DFT code", "energy_above_hull_meV_per_atom": 0, "magnetic_order_without_4f_moments": "ferromagnetic"}, "notes_on_the_results": {"notes": ["For the interpolation, each force constant, apart from the dipoles' part, which is summed by Ewald's method, is shared among its pair's periodic images, with weights that fall as the seventh power of their distance, and the shares are then adjusted to meet Born and Huang's conditions of rotational invariance and zero stress. That leaves the modes at the superlattice's own wavevectors as they were calculated.", "The optical frequencies at Γ are without the shift of the longitudinal modes, which takes none above the highest.", "The zone's boundary is listed only where a wave doubles the cell. The softest mode there has 65% of its kinetic energy on Ho, 17% on Cr and 17% on O, and moves the atoms mostly perpendicular to c.", "The forces are those of its calculated ferromagnetic order at 0 K.", "Its d or f orbitals are ordered, and how its modes split depends on which of their states the search found.", "The dispersion's lines are in the reciprocal axes of the conventional cell, and run from Γ up to the wave that doubles the primitive cell. A point with * is interpolated, which is least sure for the lowest branches, and can make a real mode imaginary, or an imaginary one real. At ζ = 0 the longitudinal modes have their shift for that direction.", "The remaining notes are on the crystal's structure and ground state.", "The crystal's structure is within 0.1 Å of space group I4_1/amd.", "The crystal's relaxation began in space group I4_1/amd with 12 atoms in the primitive cell, and didn't keep that symmetry.", "In our tests on oxides of tetravalent or pentavalent Cr, so narrow a gap in r²SCAN with a U was typically a quarter of HSE06's. So it may be several times too narrow, though the only one that we could set against measurement was too wide."]}, "run_times": {"this_property": ["Our DFT code, r²SCAN+U single point (12 atoms, 360 k-points, spin-polarised): 52 s on 4 vCPUs (AMD EPYC).", "Our DFT code, r²SCAN+U single point, 43 runs (spin-polarised): from 42 s (12 atoms, 360 k-points) to 1.7 min (24 atoms, 180 k-points) on 16 vCPUs (AMD EPYC), summing to 56 min.", "Our DFT code, PBEsol+U single point, 5 runs (12 atoms, spin-polarised): from 4 s (32 k-points, light settings) to 20 s (256 k-points) on 4 vCPUs (AMD EPYC), summing to 51 s.", "Our DFT code, PBEsol+U search for the lowest filling of the orbitals, 2 runs (12 atoms, 3×3×3 k-mesh, spin-polarised, light settings): 4 to 33 s each on 4 vCPUs (AMD EPYC).", "Our DFT code, PBEsol+U relaxation (12 atoms, 5×5×5 k-mesh, spin-polarised, 7 steps): 69 s on 4 vCPUs (AMD EPYC).", "Our DFT code, PBEsol+U relaxation (12 atoms, 256 k-points, spin-polarised, 2 steps): 20 s on 16 vCPUs (AMD EPYC).", "Our DFT code, PBEsol+U single point with band energies (12 atoms, 256 k-points, bands at 97 k-points, spin-polarised): 20 s on 16 vCPUs (AMD EPYC).", "Our DFT code, PBEsol+U single point with band energies, 2 runs (12 atoms, 256 k-points, spin-polarised): 35 s (bands at 39 k-points) and 46 s (bands at 10 k-points) on 4 vCPUs (AMD EPYC).", "Our DFT code, PBEsol+U DFPT permittivity and Born charges with their ground state (12 atoms, 256 k-points, 256-point k-mesh for the field's response in a reduced basis, 1,152-point k-mesh for the sum of the electric susceptibility, spin-polarised): 5.2 min on 16 vCPUs (AMD EPYC).", "phonopy, phonon spectrum and thermal properties from given force constants (12 atoms): 4 s on 4 vCPUs (AMD EPYC).", "phonopy, phonon spectrum and thermal properties from given force constants (12 atoms): 29 s on 1 vCPU (Intel Xeon).", "phonopy, phonon density of states from given force constants (12 atoms): 12 s on 1 vCPU (Intel Xeon).", "phonopy, phonon dispersion from given force constants (12 atoms): 1 s on 1 vCPU (Intel Xeon).", "Together these used 17 vCPU-hours."]}}